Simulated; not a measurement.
{"formula": "SrZnPuO5", "space_group": "C2/c", "property": "effective masses", "method": {"name": "r²SCAN without spin–orbit coupling or phonons, as the bare bands' conductivity masses, averaged over each edge's carriers at 300 K", "program": "The DFT code and BoltzTraP2 26.3.1"}, "notes": ["A carrier's mass is the harmonic mean over directions.", "The distance to the next band is the least at one k-point, among the states within 0.1 eV of the edge.", "The masses are averaged over magnetic domains.", "The moments are held in their order, which a real crystal may have lost at 300 K. Another order, even of nearly the same energy, can halve or double a heavy mass.", "Values are capped at 50 mₑ. A heavier mass is only rough, and the interpolation's noise can make it far too light.", "In reality an actinide's 5f bands are much changed by spin–orbit coupling and by correlation, which are left out, so the figures for any edge that is made of them are only a rough guide.", "The remaining notes are on the crystal's structure and ground state.", "A partly filled 5f shell has several states in r²SCAN, and a calculation can end in one that is up to 0.1 eV per atom above the lowest, with another gap and another ranking of the magnetic orders.", "r²SCAN puts the filled 5f levels of plutonium too high and the empty ones too low, so the real gap may be much wider than r²SCAN's, as it was by 1.5 to 2 eV in our tests of three dioxides.", "With spin–orbit coupling a gap in r²SCAN is usually too narrow, so it needn't be nearer the real one than the gap without.", "r²SCAN can choose the wrong magnetic order, or give one to a crystal that really has none."], "caution": "Some of these results are doubtful; see the notes after them.", "values": {"electron_mass_mₑ": 7.0, "electron_masses_by_direction_mₑ": {"at 2° from c": 3.8, "along b": 8.8, "at 2° from the normal to the bc plane": 20}, "electron_density_of_states_mass_mₑ": 6.1, "effective_density_of_conduction_states_at_300_K_per_cm3": 3.8e+20, "distance_to_the_next_conduction_band_of_its_spin_eV": 0.04, "hole_mass_mₑ": 25, "hole_masses_by_direction_mₑ": {"along b": 16, "at 17° from a": 26, "at 17° from the normal to the ab plane": "over 50"}, "hole_density_of_states_mass_mₑ": 13, "effective_density_of_valence_states_at_300_K_per_cm3": 1.1e+21, "distance_to_the_next_valence_band_of_its_spin_eV": 0.01}, "structure": {"cell": {"a": 7.112, "b": 9.565, "c": 7.973, "beta": 116.01}, "sites": [["Sr", "4e", 0, 0.3257, 0.25], ["Zn", "4e", 0, 0.6943, 0.25], ["Pu", "4a", 0, 0, 0], ["O", "4e", 0, 0.0694, 0.25], ["O", "8f", 0.0985, 0.2041, 0.5956], ["O", "8f", 0.2014, 0.4505, 0.9037]], "relaxed_in": "r²SCAN", "starting_structure": "a calculated one from the Alexandria database"}, "ground_state": {"method": "r²SCAN", "program": "dft", "energy_above_hull_meV_per_atom": 79, "magnetic_order": "antiferromagnetic"}, "notes_on_the_results": {"notes": ["Holes: 15.7 mₑ along b, 26.1 at 17° from a and 56 at 17° from the normal to the ab plane, with a harmonic mean of 25.0. Their density-of-states mass, with all bands and valleys, is 12.7 mₑ. At the edge's own wavevector, the next band of its spin lies 0.10 eV lower. Among the states within 0.1 eV of the edge, that vertical distance falls to about 0.01 eV.", "HSE06 puts a band edge in another valley, so the masses may differ from these.", "The gap of these bands, 0.88 eV, is well under HSE06's, 2.50, so their edges may be other states than the real ones, or have other shapes.", "The magnetic cell is twice as large as the crystal's primitive cell. That folds the bands, so the next band can be the same one, brought from another wavevector.", "The remaining notes are on the crystal's structure and ground state.", "The ground state's moments on plutonium are the spins alone, without the orbital moments that spin–orbit coupling brings. The real moments on plutonium, and their order, may be quite different, or they may vanish.", "The ground state's band edges weren't searched for again with spin–orbit coupling, so its gap with that may be too wide."], "on_the_method": {"known_error": "We have no test on magnets or on bands as narrow as its electrons' and holes', whose masses depend strongly on the functional, and whose real carriers often hop as small polarons."}}, "run_times": {"this_property": ["r²SCAN single point with band energies, 5 runs (32 atoms, 96 k-points, spin-polarised): from 4.3 min (bands at 61 k-points) to 11 min (bands at 320 k-points) on 16 vCPUs (Intel Xeon), summing to 38 min.", "BoltzTraP2, band interpolation and Boltzmann transport (32 atoms, 12 bands, 285 irreducible k-points): 4 s on 4 vCPUs (AMD EPYC).", "Together these used 10 vCPU-hours."]}}